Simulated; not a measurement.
{"material": "amorphous SiO₂/largely crystalline HfO₂ with an oxide layer of 75% Ag and 25% Be", "family": "dipole layers between amorphous silica and largely crystalline hafnia", "design": {"dopant": "Be", "codopant": "Ag", "share": 75}, "added_cations_1e14_per_cm2": {"Ag": 5.44, "Be": 1.81}, "method": "Learned potentials made this structure. NEP89 quenched the two films, and PET-MAD relaxed them, and then, with every mass set to 25 u, melted the middle of the stack at 5000 K, held it at 3200 K for 4.5 ps, cooled it to 1400 K in 9 ps and then to 100 K, and relaxed it. r²SCAN at 500 eV (PAW, Γ point, dipole correction) then relaxed it for up to 12 steps, towards 0.12 eV/Å. Atoms tagged 0 stayed where the potentials put them, and those tagged 2 moved as one body. The undoped stacks' and crystalline oxides' values were calculated beforehand in the DFT code, with the same PAW files. A threshold shift is the vacuum step of a blank, which is the same stack with a layer of HfO₂, less this stack's.", "check_against_measurements": "This method missed its check: for six elements, differences between mean shifts were 0.32 V off, where 0.25 was allowed and predicting no change gives 0.44. That supports a large change's direction, and not its size. The other quantities are unchecked. No measured shift was compared for Ag. No measured shift was compared for Be.", "limits": "There is no silicon channel, gate metal or fixed charge, and the layer was put at the interface by hand. The potentials have no explicit long-range electrostatics. PET-MAD's energies favour large dipoles more than r²SCAN's do, so it probably exaggerates differences between layers. The slab's free faces can set its gap. The melt's height is fixed by an assumed volume for each oxide, which the added thickness mostly repeats.", "note": "This is one small glass. Its step scatters from glass to glass by 0.6 to 1.2 V, depending on the layer, so only the mean of many is a prediction. A state's shares are as the DFT code divides it among the atoms, and another division would give other shares.", "zero_of_the_shifts": "The blank only adds HfO₂ to HfO₂, which should shift nothing, yet its vacuum step lies 0.26 ± 0.05 V from that of the stack with no layer, for an unknown cause. So the zero of these shifts is unsure by about that much, and those from the blank were mostly more negative than the measured ones.", "threshold_shift_of_all_cells_V": {"mean": -0.872, "standard_error": 0.078, "cells": 122, "mean_from_the_stack_with_no_layer": -0.612}, "r2SCAN": {"vacuum_step_hafnia_less_silica_eV": -1.049, "slab_gap_eV": 1.917, "highest_filled_state_shares": {"Si": 0.04, "O": 0.83, "Hf": 0.0, "Ag": 0.13, "Be": 0.0}, "lowest_empty_state_shares": {"Si": 0.03, "O": 0.41, "Hf": 0.07, "Ag": 0.48, "Be": 0.01}, "threshold_shift_V": -0.817, "largest_force_left_eV_per_angstrom": 0.113, "dopants": {"Ag": {"effective_coordination_number": 3.55, "oxygen_bond_angstrom": 2.368, "share_of_its_oxygens_on_Si": 0.76, "share_of_its_oxygens_on_Hf": 0.29}, "Be": {"effective_coordination_number": 3.36, "oxygen_bond_angstrom": 1.582, "share_of_its_oxygens_on_Si": 0.33, "share_of_its_oxygens_on_Hf": 0.67}}, "Si_O_Si_bridges": 44, "oxygens_on_one_Si": 8, "O_O_bonds": 0}, "structure_from_the_learned_potentials": {"cell_angstrom": [10.5, 10.5, 28.0], "elements": "Si O O O O Si O Si O O O O O O O O Si O O O O Si Si O Si Si Si Si O O O O O O O O O Si O O O Si Si O O O Si O Si Si Si Si O O Si O O O O O O O Si Si O O Si Si O Si O O O O O O O Hf O O O O O O Hf Hf Hf Hf Hf Hf Hf O O Hf Hf Hf Hf Hf Hf Hf Hf Hf Hf O O O O O Hf O O O Hf O O Hf O O O O O O O O O O O O O Hf O O Hf O O O O O Hf O O O O O Ag Ag Be Ag O Ag Ag O Be O O O Ag", "tags": "0000011001100101111111111000100010000001101111100111010010010100111111102211121211121211122221211111122122122111212211122212221222112222111221121111111111111", "positions_angstrom": [[9.438, 1.567, 7.225], [3.667, 6.087, 7.385], [10.252, 8.343, 5.605], [7.912, 2.169, 7.378], [0.241, 3.894, 8.506], [1.948, 8.448, 13.225], [6.39, 1.588, 13.913], [0.986, 3.529, 7.133], [6.335, 0.138, 7.14], [6.876, 5.468, 11.304], [6.069, 9.423, 13.836], [3.45, 8.221, 8.908], [4.907, 9.695, 5.248], [1.672, 1.088, 11.833], [9.073, 8.654, 8.104], [10.47, 2.933, 11.74], [0.299, 4.467, 12.144], [5.252, 2.789, 11.744], [0.646, 5.225, 10.703], [4.037, 0.6, 13.502], [2.759, 9.247, 12.011], [6.338, 6.829, 10.616], [6.31, 2.962, 13.038], [2.182, 8.673, 14.816], [10.054, 4.895, 9.489], [6.342, 1.71, 7.495], [2.511, 9.424, 8.318], [1.383, 8.343, 5.808], [0.359, 8.779, 12.972], [2.467, 2.821, 7.256], [5.47, 8.047, 7.188], [5.261, 2.635, 6.679], [9.322, 5.138, 12.493], [9.355, 0.16, 6.445], [1.267, 4.969, 6.459], [10.402, 2.577, 6.369], [9.43, 6.233, 8.845], [3.481, 10.419, 5.66], [10.253, 1.352, 8.619], [1.884, 10.046, 9.65], [5.221, 6.502, 9.477], [2.72, 5.62, 6.138], [5.588, 0.332, 13.217], [8.751, 4.152, 10.102], [5.99, 1.797, 9.188], [5.833, 7.753, 11.833], [0.23, 1.491, 12.45], [7.583, 8.795, 5.86], [6.082, 9.27, 6.324], [5.315, 1.511, 10.671], [6.809, 8.197, 13.086], [9.018, 7.72, 9.368], [2.229, 6.995, 5.374], [9.682, 0.324, 11.906], [9.071, 9.065, 6.516], [2.196, 9.582, 5.09], [1.401, 4.544, 13.304], [1.453, 8.596, 7.414], [3.56, 4.339, 5.472], [7.491, 7.629, 9.847], [3.37, 10.364, 7.3], [9.907, 8.376, 10.564], [4.518, 7.212, 8.197], [3.714, 2.834, 6.159], [8.22, 8.742, 12.508], [2.264, 6.905, 12.881], [9.658, 9.174, 11.979], [8.135, 4.503, 11.554], [0.28, 1.734, 14.02], [2.583, 0.055, 11.037], [6.063, 0.384, 11.611], [3.457, 1.497, 5.229], [0.228, 9.765, 20.884], [3.732, 1.992, 21.092], [0.659, 6.108, 17.582], [1.837, 0.546, 18.736], [9.008, 0.594, 19.202], [7.231, 0.519, 22.473], [5.487, 3.246, 19.157], [7.227, 9.765, 20.886], [2.55, 5.911, 15.378], [9.064, 5.795, 18.957], [2.047, 3.767, 19.212], [5.479, 6.926, 22.904], [7.304, 4.789, 18.796], [3.73, 0.518, 22.471], [8.91, 1.954, 17.689], [7.367, 9.818, 18.74], [2.041, 7.476, 16.707], [1.979, 8.356, 21.368], [8.98, 3.11, 21.388], [8.978, 4.484, 22.857], [1.981, 1.669, 22.908], [9.265, 7.063, 17.37], [5.48, 8.356, 21.368], [0.199, 9.933, 18.632], [3.424, 9.899, 18.79], [5.529, 2.38, 17.34], [7.068, 5.534, 15.349], [3.833, 4.645, 18.805], [5.478, 7.397, 17.61], [7.229, 5.776, 22.483], [3.729, 5.776, 22.482], [0.252, 8.499, 17.002], [8.979, 6.925, 22.903], [5.478, 9.73, 22.835], [7.082, 6.979, 14.052], [1.977, 4.484, 22.857], [5.48, 3.108, 21.389], [7.051, 1.011, 17.567], [5.529, 5.884, 19.069], [5.462, 8.846, 19.226], [0.229, 5.775, 22.481], [5.201, 6.219, 15.922], [3.727, 4.516, 20.903], [0.23, 0.519, 22.471], [10.083, 0.546, 16.995], [7.713, 3.102, 12.215], [7.076, 8.636, 17.187], [0.228, 4.517, 20.902], [5.479, 4.484, 22.857], [7.23, 4.518, 20.902], [1.925, 8.504, 19.171], [0.23, 1.994, 21.093], [8.982, 9.728, 22.836], [1.978, 6.925, 22.902], [4.356, 0.863, 17.689], [3.73, 7.24, 21.086], [0.228, 7.239, 21.085], [8.98, 8.355, 21.368], [7.273, 3.592, 17.064], [8.892, 3.31, 19.29], [1.981, 3.108, 21.388], [8.98, 1.668, 22.91], [7.229, 7.239, 21.085], [7.231, 1.994, 21.094], [10.336, 3.325, 17.193], [6.197, 4.16, 14.087], [0.204, 4.499, 18.71], [5.482, 1.668, 22.91], [1.98, 9.731, 22.837], [3.382, 6.231, 17.726], [8.982, 8.526, 19.104], [3.725, 9.764, 20.883], [2.389, 6.936, 10.6], [3.818, 0.121, 15.635], [2.149, 5.782, 13.908], [10.397, 4.0, 15.122], [3.85, 0.872, 10.452], [8.609, 1.468, 10.076], [2.635, 2.301, 14.037], [4.199, 3.901, 16.876], [3.856, 5.415, 16.192], [9.049, 5.93, 15.704], [7.243, 6.232, 17.345], [3.73, 8.66, 17.135], [0.951, 0.057, 15.359]]}, "structure_after_r2SCAN": {"cell_angstrom": [10.5, 10.5, 28.0], "elements": "Si O O O O Si O Si O O O O O O O O Si O O O O Si Si O Si Si Si Si O O O O O O O O O Si O O O Si Si O O O Si O Si Si Si Si O O Si O O O O O O O Si Si O O Si Si O Si O O O O O O O Hf O O O O O O Hf Hf Hf Hf Hf Hf Hf O O Hf Hf Hf Hf Hf Hf Hf Hf Hf Hf O O O O O Hf O O O Hf O O Hf O O O O O O O O O O O O O Hf O O Hf O O O O O Hf O O O O O Ag Ag Be Ag O Ag Ag O Be O O O Ag", "tags": "0000011001100101111111111000100010000001101111100111010010010100111111102211121211121211122221211111122122122111212211122212221222112222111221121111111111111", "positions_angstrom": [[9.438, 1.567, 7.225], [3.667, 6.087, 7.385], [10.252, 8.343, 5.605], [7.912, 2.169, 7.378], [0.241, 3.894, 8.506], [1.869, 8.332, 13.16], [6.325, 1.542, 13.834], [0.986, 3.529, 7.133], [6.335, 0.138, 7.14], [6.824, 5.431, 11.274], [6.01, 9.384, 13.801], [3.45, 8.221, 8.908], [4.907, 9.695, 5.248], [1.641, 1.057, 11.803], [9.073, 8.654, 8.104], [10.367, 2.836, 11.685], [0.219, 4.365, 12.088], [5.16, 2.713, 11.643], [0.583, 5.167, 10.689], [3.986, 0.545, 13.38], [2.663, 9.177, 11.977], [6.303, 6.798, 10.594], [6.209, 2.893, 12.921], [2.1, 8.542, 14.751], [10.006, 4.873, 9.468], [6.342, 1.71, 7.495], [2.511, 9.424, 8.318], [1.383, 8.343, 5.808], [0.275, 8.645, 12.965], [2.467, 2.821, 7.256], [5.47, 8.047, 7.188], [5.261, 2.635, 6.679], [9.252, 5.05, 12.447], [9.355, 0.16, 6.445], [1.267, 4.969, 6.459], [10.402, 2.577, 6.369], [9.43, 6.233, 8.845], [3.481, 10.419, 5.66], [10.253, 1.352, 8.619], [1.818, 10.012, 9.629], [5.198, 6.461, 9.454], [2.72, 5.62, 6.138], [5.543, 0.275, 13.14], [8.687, 4.129, 10.037], [5.948, 1.765, 9.151], [5.77, 7.729, 11.79], [0.189, 1.418, 12.416], [7.583, 8.795, 5.86], [6.082, 9.27, 6.324], [5.266, 1.428, 10.605], [6.725, 8.131, 13.071], [8.979, 7.704, 9.354], [2.229, 6.995, 5.374], [9.646, 0.234, 11.918], [9.071, 9.065, 6.516], [2.196, 9.582, 5.09], [1.352, 4.42, 13.204], [1.453, 8.596, 7.414], [3.56, 4.339, 5.472], [7.45, 7.6, 9.815], [3.37, 10.364, 7.3], [9.853, 8.336, 10.562], [4.518, 7.212, 8.197], [3.714, 2.834, 6.159], [8.155, 8.652, 12.517], [2.205, 6.804, 12.777], [9.589, 9.093, 11.987], [8.067, 4.442, 11.494], [0.245, 1.664, 13.986], [2.533, -0.003, 11.019], [6.052, 0.328, 11.545], [3.457, 1.497, 5.229], [-0.04, 9.514, 20.676], [3.464, 1.74, 20.884], [0.449, 5.872, 17.463], [1.569, 0.32, 18.562], [8.752, 0.372, 18.984], [6.963, 0.267, 22.264], [5.228, 2.998, 18.935], [6.959, 9.513, 20.677], [2.34, 5.772, 15.263], [8.84, 5.536, 18.807], [1.793, 3.51, 19.015], [5.211, 6.674, 22.695], [7.059, 4.583, 18.611], [3.462, 0.266, 22.263], [8.662, 1.721, 17.462], [7.077, 9.618, 18.518], [1.817, 7.293, 16.628], [1.711, 8.105, 21.16], [8.712, 2.858, 21.18], [8.71, 4.232, 22.649], [1.713, 1.417, 22.7], [9.086, 6.822, 17.247], [5.212, 8.104, 21.16], [-0.069, 9.717, 18.422], [3.175, 9.705, 18.612], [5.281, 2.184, 17.094], [6.86, 5.38, 15.255], [3.579, 4.383, 18.611], [5.212, 7.189, 17.467], [6.961, 5.524, 22.274], [3.461, 5.524, 22.274], [0.007, 8.274, 16.818], [8.711, 6.673, 22.695], [5.21, 9.478, 22.627], [6.922, 6.898, 14.027], [1.709, 4.232, 22.649], [5.213, 2.856, 21.181], [6.797, 0.835, 17.349], [5.276, 5.623, 18.889], [5.203, 8.614, 19.069], [-0.039, 5.523, 22.273], [4.975, 6.005, 15.794], [3.46, 4.264, 20.695], [-0.038, 0.267, 22.263], [9.832, 0.31, 16.779], [7.624, 3.035, 12.128], [6.682, 8.523, 16.959], [-0.04, 4.265, 20.693], [5.211, 4.232, 22.648], [6.962, 4.266, 20.694], [1.677, 8.263, 18.923], [-0.038, 1.742, 20.884], [8.714, 9.477, 22.628], [1.71, 6.673, 22.693], [4.136, 0.66, 17.55], [3.462, 6.988, 20.878], [-0.04, 6.987, 20.876], [8.712, 8.103, 21.16], [6.979, 3.463, 16.833], [8.615, 3.058, 19.076], [1.713, 2.856, 21.18], [8.712, 1.416, 22.702], [6.961, 6.987, 20.877], [6.964, 1.742, 20.886], [10.085, 3.09, 16.992], [6.004, 4.099, 13.923], [-0.045, 4.234, 18.521], [5.214, 1.417, 22.702], [1.713, 9.479, 22.628], [3.154, 6.008, 17.591], [8.687, 8.3, 18.876], [3.457, 9.512, 20.675], [2.326, 6.857, 10.498], [3.746, -0.118, 15.468], [2.053, 5.671, 13.78], [10.294, 3.949, 14.983], [3.824, 0.746, 10.392], [8.605, 1.364, 10.04], [2.536, 2.15, 14.216], [3.912, 3.681, 16.649], [3.617, 5.236, 16.06], [8.845, 5.709, 15.588], [7.041, 6.123, 17.241], [3.516, 8.461, 16.993], [0.866, -0.097, 15.259]]}, "run_times": ["melt and quench of 2 cells with the learned potential PET-MAD, 64 runs (157 atoms): 2,013 to 5,368 s each on 4 vCPUs (AMD EPYC, Intel Xeon).", "r²SCAN relaxation, 124 runs (157 atoms): 107 to 749 s each on 16 vCPUs (AMD EPYC, Intel Xeon).", "HSE06 single point, 4 runs (157 atoms): 592 to 692 s each on 16 vCPUs (AMD EPYC)."]}